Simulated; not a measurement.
{"series": "Responses to fields and strains: AlN with 8 Sc on cation sites, in a cell of 48 formula units, as a film", "what_changes": "the strain", "about": "These values are gathered from the members' own records, and the series may have further members that aren't given here. A pair of members is compared in the methods that have both. The methods disagree on it if two put it in opposite orders, each by more than any stated margin, and it's otherwise too close to tell if one is within that margin. Signs are counted likewise. A percentage is null where the mean size is within the margin. Agreement between methods doesn't show that they're right.", "quantities": [{"quantity": "the wurtzite phase's static permittivity along c", "methods_and_checks": ["DFT, for one domain at 0 K, from structures that the learned potential PET-MAD proposed. Each functional has its own relaxations. Against measurements, the static permittivity of stress-free cells in r²SCAN+rVV10 had errors of −35 to +15% (9 values) in AlN and its alloys."], "members": [{"member": "-3%", "r²SCAN+rVV10": 9.88, "r²SCAN": 9.92, "PBEsol": 10.5, "LDA": 10.27}, {"member": "-2%", "r²SCAN+rVV10": 10.17, "r²SCAN": 10.21, "PBEsol": 10.81, "LDA": 10.58}, {"member": "-1%", "r²SCAN+rVV10": 10.51, "r²SCAN": 10.55, "PBEsol": 11.2, "LDA": 10.95}, {"member": "0%", "r²SCAN+rVV10": 10.92, "r²SCAN": 10.94, "PBEsol": 11.66, "LDA": 11.42}, {"member": "1%", "r²SCAN+rVV10": 11.4, "r²SCAN": 11.4, "PBEsol": 12.22, "LDA": 11.97}, {"member": "2%", "r²SCAN+rVV10": 11.93, "r²SCAN": 11.92, "PBEsol": 12.88, "LDA": 12.64}, {"member": "3%", "r²SCAN+rVV10": 12.54, "r²SCAN": 12.5, "PBEsol": 13.67, "LDA": 13.43}], "agreement": {"margin": 0.05, "all methods": {"on_each_member's_sign": {"agree": 7, "disagree": 0}, "on_each_pair's_order": {"agree": 21, "disagree": 0}}, "r²SCAN against r²SCAN+rVV10": {"on_each_member's_sign": {"agree": 7, "disagree": 0}, "on_each_pair's_order": {"agree": 21, "disagree": 0}, "mean_difference": 0.0129, "mean_absolute_difference_as_percent_of_the_mean_size": 0.2, "mean_absolute_difference_in_changes_between_members_as_percent_of_their_mean_size": 3.1}, "PBEsol against r²SCAN+rVV10": {"on_each_member's_sign": {"agree": 7, "disagree": 0}, "on_each_pair's_order": {"agree": 21, "disagree": 0}, "mean_difference": 0.799, "mean_absolute_difference_as_percent_of_the_mean_size": 7.2, "mean_absolute_difference_in_changes_between_members_as_percent_of_their_mean_size": 18.4}, "LDA against r²SCAN+rVV10": {"on_each_member's_sign": {"agree": 7, "disagree": 0}, "on_each_pair's_order": {"agree": 21, "disagree": 0}, "mean_difference": 0.559, "mean_absolute_difference_as_percent_of_the_mean_size": 5.1, "mean_absolute_difference_in_changes_between_members_as_percent_of_their_mean_size": 18.0}}}, {"quantity": "the wurtzite phase's e33, in C/m²", "methods_and_checks": ["DFT, for one domain at 0 K, from structures that the learned potential PET-MAD proposed. Each functional has its own relaxations. Against measurements, the constants e of stress-free cells in r²SCAN+rVV10 had errors of −13 to +24% (14 values) in AlN and its alloys."], "members": [{"member": "-3%", "r²SCAN+rVV10": 1.22, "r²SCAN": 1.17, "PBEsol": 1.25, "LDA": 1.33}, {"member": "-2%", "r²SCAN+rVV10": 1.46, "r²SCAN": 1.41, "PBEsol": 1.51, "LDA": 1.59}, {"member": "-1%", "r²SCAN+rVV10": 1.72, "r²SCAN": 1.66, "PBEsol": 1.79, "LDA": 1.88}, {"member": "0%", "r²SCAN+rVV10": 1.99, "r²SCAN": 1.93, "PBEsol": 2.08, "LDA": 2.18}, {"member": "1%", "r²SCAN+rVV10": 2.28, "r²SCAN": 2.2, "PBEsol": 2.39, "LDA": 2.5}, {"member": "2%", "r²SCAN+rVV10": 2.57, "r²SCAN": 2.48, "PBEsol": 2.72, "LDA": 2.85}, {"member": "3%", "r²SCAN+rVV10": 2.87, "r²SCAN": 2.78, "PBEsol": 3.09, "LDA": 3.22}], "agreement": {"margin": 0.015, "all methods": {"on_each_member's_sign": {"agree": 7, "disagree": 0}, "on_each_pair's_order": {"agree": 21, "disagree": 0}}, "r²SCAN against r²SCAN+rVV10": {"on_each_member's_sign": {"agree": 7, "disagree": 0}, "on_each_pair's_order": {"agree": 21, "disagree": 0}, "mean_difference": -0.0686, "mean_absolute_difference_as_percent_of_the_mean_size": 3.4, "mean_absolute_difference_in_changes_between_members_as_percent_of_their_mean_size": 2.8}, "PBEsol against r²SCAN+rVV10": {"on_each_member's_sign": {"agree": 7, "disagree": 0}, "on_each_pair's_order": {"agree": 21, "disagree": 0}, "mean_difference": 0.103, "mean_absolute_difference_as_percent_of_the_mean_size": 5.1, "mean_absolute_difference_in_changes_between_members_as_percent_of_their_mean_size": 10.5}, "LDA against r²SCAN+rVV10": {"on_each_member's_sign": {"agree": 7, "disagree": 0}, "on_each_pair's_order": {"agree": 21, "disagree": 0}, "mean_difference": 0.206, "mean_absolute_difference_as_percent_of_the_mean_size": 10.2, "mean_absolute_difference_in_changes_between_members_as_percent_of_their_mean_size": 14.0}}}, {"quantity": "the wurtzite phase's d33 with its plane clamped, in pm/V", "methods_and_checks": ["DFT, for one domain at 0 K, from structures that the learned potential PET-MAD proposed. Each functional has its own relaxations. Against measurements, the constants d of stress-free cells in r²SCAN+rVV10 had errors of −22 to +28% (9 values) in AlN and its alloys."], "members": [{"member": "-3%", "r²SCAN+rVV10": 3.27, "r²SCAN": 3.14, "PBEsol": 3.63, "LDA": 3.69}, {"member": "-2%", "r²SCAN+rVV10": 4.26, "r²SCAN": 4.11, "PBEsol": 4.77, "LDA": 4.84}, {"member": "-1%", "r²SCAN+rVV10": 5.48, "r²SCAN": 5.28, "PBEsol": 6.2, "LDA": 6.3}, {"member": "0%", "r²SCAN+rVV10": 6.97, "r²SCAN": 6.72, "PBEsol": 8.0, "LDA": 8.12}, {"member": "1%", "r²SCAN+rVV10": 8.82, "r²SCAN": 8.45, "PBEsol": 10.29, "LDA": 10.45}, {"member": "2%", "r²SCAN+rVV10": 11.08, "r²SCAN": 10.6, "PBEsol": 13.27, "LDA": 13.48}, {"member": "3%", "r²SCAN+rVV10": 14.02, "r²SCAN": 13.36, "PBEsol": 17.45, "LDA": 17.72}], "agreement": {"margin": 0.05, "all methods": {"on_each_member's_sign": {"agree": 7, "disagree": 0}, "on_each_pair's_order": {"agree": 21, "disagree": 0}}, "r²SCAN against r²SCAN+rVV10": {"on_each_member's_sign": {"agree": 7, "disagree": 0}, "on_each_pair's_order": {"agree": 21, "disagree": 0}, "mean_difference": -0.32, "mean_absolute_difference_as_percent_of_the_mean_size": 4.2, "mean_absolute_difference_in_changes_between_members_as_percent_of_their_mean_size": 4.9}, "PBEsol against r²SCAN+rVV10": {"on_each_member's_sign": {"agree": 7, "disagree": 0}, "on_each_pair's_order": {"agree": 21, "disagree": 0}, "mean_difference": 1.39, "mean_absolute_difference_as_percent_of_the_mean_size": 18.0, "mean_absolute_difference_in_changes_between_members_as_percent_of_their_mean_size": 27.1}, "LDA against r²SCAN+rVV10": {"on_each_member's_sign": {"agree": 7, "disagree": 0}, "on_each_pair's_order": {"agree": 21, "disagree": 0}, "mean_difference": 1.53, "mean_absolute_difference_as_percent_of_the_mean_size": 19.9, "mean_absolute_difference_in_changes_between_members_as_percent_of_their_mean_size": 29.0}}}, {"quantity": "the wurtzite phase's thickness coupling kt², in %", "methods_and_checks": ["DFT, for one domain at 0 K, from structures that the learned potential PET-MAD proposed. Each functional has its own relaxations. Against measurements, the coupling of stress-free cells in r²SCAN+rVV10 had errors of −4 to +94% (7 values) in AlN and its alloys."], "members": [{"member": "-3%", "r²SCAN+rVV10": 4.3, "r²SCAN": 4.0, "PBEsol": 4.7, "LDA": 5.1}, {"member": "-2%", "r²SCAN+rVV10": 6.5, "r²SCAN": 6.0, "PBEsol": 7.0, "LDA": 7.6}, {"member": "-1%", "r²SCAN+rVV10": 9.2, "r²SCAN": 8.6, "PBEsol": 10.0, "LDA": 10.9}, {"member": "0%", "r²SCAN+rVV10": 12.5, "r²SCAN": 11.8, "PBEsol": 13.9, "LDA": 14.9}, {"member": "1%", "r²SCAN+rVV10": 16.6, "r²SCAN": 15.5, "PBEsol": 18.5, "LDA": 19.8}, {"member": "2%", "r²SCAN+rVV10": 21.2, "r²SCAN": 20.0, "PBEsol": 24.1, "LDA": 25.5}, {"member": "3%", "r²SCAN+rVV10": 26.6, "r²SCAN": 25.1, "PBEsol": 30.8, "LDA": 32.4}], "agreement": {"margin": 0.15, "all methods": {"on_each_member's_sign": {"agree": 7, "disagree": 0}, "on_each_pair's_order": {"agree": 21, "disagree": 0}}, "r²SCAN against r²SCAN+rVV10": {"on_each_member's_sign": {"agree": 7, "disagree": 0}, "on_each_pair's_order": {"agree": 21, "disagree": 0}, "mean_difference": -0.843, "mean_absolute_difference_as_percent_of_the_mean_size": 6.1, "mean_absolute_difference_in_changes_between_members_as_percent_of_their_mean_size": 5.3}, "PBEsol against r²SCAN+rVV10": {"on_each_member's_sign": {"agree": 7, "disagree": 0}, "on_each_pair's_order": {"agree": 21, "disagree": 0}, "mean_difference": 1.73, "mean_absolute_difference_as_percent_of_the_mean_size": 12.5, "mean_absolute_difference_in_changes_between_members_as_percent_of_their_mean_size": 16.7}, "LDA against r²SCAN+rVV10": {"on_each_member's_sign": {"agree": 7, "disagree": 0}, "on_each_pair's_order": {"agree": 21, "disagree": 0}, "mean_difference": 2.76, "mean_absolute_difference_as_percent_of_the_mean_size": 19.9, "mean_absolute_difference_in_changes_between_members_as_percent_of_their_mean_size": 22.1}}}, {"quantity": "the wurtzite phase's C33, in GPa", "methods_and_checks": ["DFT, for one domain at 0 K, from structures that the learned potential PET-MAD proposed. Each functional has its own relaxations. Against measurements, the stiffness of stress-free cells in r²SCAN+rVV10 had errors of −16 to +14% (19 values) in AlN and its alloys."], "members": [{"member": "-3%", "r²SCAN+rVV10": 372.0, "r²SCAN": 371.0, "PBEsol": 346.0, "LDA": 360.0}, {"member": "-2%", "r²SCAN+rVV10": 342.0, "r²SCAN": 342.0, "PBEsol": 317.0, "LDA": 329.0}, {"member": "-1%", "r²SCAN+rVV10": 313.0, "r²SCAN": 314.0, "PBEsol": 288.0, "LDA": 298.0}, {"member": "0%", "r²SCAN+rVV10": 285.0, "r²SCAN": 287.0, "PBEsol": 260.0, "LDA": 269.0}, {"member": "1%", "r²SCAN+rVV10": 258.0, "r²SCAN": 260.0, "PBEsol": 233.0, "LDA": 240.0}, {"member": "2%", "r²SCAN+rVV10": 232.0, "r²SCAN": 234.0, "PBEsol": 205.0, "LDA": 211.0}, {"member": "3%", "r²SCAN+rVV10": 205.0, "r²SCAN": 208.0, "PBEsol": 177.0, "LDA": 182.0}], "agreement": {"margin": 1.5, "all methods": {"on_each_member's_sign": {"agree": 7, "disagree": 0}, "on_each_pair's_order": {"agree": 21, "disagree": 0}}, "r²SCAN against r²SCAN+rVV10": {"on_each_member's_sign": {"agree": 7, "disagree": 0}, "on_each_pair's_order": {"agree": 21, "disagree": 0}, "mean_difference": 1.29, "mean_absolute_difference_as_percent_of_the_mean_size": 0.5, "mean_absolute_difference_in_changes_between_members_as_percent_of_their_mean_size": 2.2}, "PBEsol against r²SCAN+rVV10": {"on_each_member's_sign": {"agree": 7, "disagree": 0}, "on_each_pair's_order": {"agree": 21, "disagree": 0}, "mean_difference": -25.9, "mean_absolute_difference_as_percent_of_the_mean_size": 9.0, "mean_absolute_difference_in_changes_between_members_as_percent_of_their_mean_size": 1.8}, "LDA against r²SCAN+rVV10": {"on_each_member's_sign": {"agree": 7, "disagree": 0}, "on_each_pair's_order": {"agree": 21, "disagree": 0}, "mean_difference": -16.9, "mean_absolute_difference_as_percent_of_the_mean_size": 5.9, "mean_absolute_difference_in_changes_between_members_as_percent_of_their_mean_size": 6.7}}}]}